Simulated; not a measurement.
{"formula": "LaS", "space_group": "Fm-3m", "property": "relaxed structure and ground state", "method": {"name": "PBEsol", "program": "dft", "in_general": "The crystal is relaxed with density functional theory in a plane-wave PAW code, using PBEsol, a GGA functional, with spin. DFT starts from a learned potential's guess (PET-MAD or PET-OMat) where that lies near the starting structure, and from the starting structure too where the guess goes far. A few collinear magnetic orders are tried wherever a moment survives, and the relaxation keeps the starting symmetry unless such an order lowers it. All this is at 0 K, for perfectly ordered crystals, without zero-point energy, spin–orbit coupling, a Hubbard U or long-range dispersion forces."}, "values": {"volume_Å3_per_atom": 24.45, "density_g_per_cm3": 5.8, "formation_energy_eV_per_atom": -2.243, "band_gap_eV": 0.0, "magnetic_order": "none"}, "structure": {"cell": {"a": 5.805}, "sites": [["La", "4a", 0, 0, 0], ["S", "4b", 0.5, 0.5, 0.5]], "relaxed_in": "PBEsol", "starting_structure": "a measured one from the Crystallography Open Database", "before_relaxation": {"space_group": "Fm-3m", "cell": {"a": 5.854}, "sites": [["La", "4a", 0, 0, 0], ["S", "4b", 0.5, 0.5, 0.5]]}}, "measured": ["Measured at an unlisted temperature: a = 5.854 Å (High Temperature Science 2, 398, 1970; COD 1539531). The relaxed volume is 2.5% smaller."], "notes_on_the_results": {"notes": ["Relaxed LaS: space group Fm-3m, 2 atoms in the primitive cell, 24.45 Å³ per atom, 5.80 g/cm³", "Neighbours: La has 6 S at 2.90 Å [LaS₆ octahedron]. S has 6 La at 2.90 Å.", "Formation energy: −2.243 eV per atom, from double hcp La (space group P6_3/mmc) and orthorhombic S₈ (space group Fddd).", "Magnetism: no moments. No lower state came from starting with parallel spins.", "Band gap (PBEsol): none, so it is a metal. The density of states at the Fermi level, averaged over about 0.1 eV, is 0.59 per eV per atom."]}, "run_times": {"this_calculation": ["PBEsol single point, 4 runs (2 atoms): from 1 s (6×6×6 k-mesh, spin-polarised) to 2 s (10×10×10 k-mesh, light settings) on 4 vCPUs (Intel Xeon), summing to 6 s.", "PBEsol relaxation, 2 runs (2 atoms): 4 s (12×12×12 k-mesh, 5 steps) and 17 s (16×16×16 k-mesh, 4 steps) on 4 vCPUs (Intel Xeon).", "PBEsol single point with band energies (2 atoms, 1,024 k-points, bands at 145 k-points): 4 s on 4 vCPUs (Intel Xeon).", "Together these used 2.1 vCPU-minutes."]}}